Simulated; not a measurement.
{"material": "amorphous SiO₂/largely crystalline HfO₂ with an oxide layer of 50% Pb and 50% Sr", "family": "dipole layers between amorphous silica and largely crystalline hafnia", "design": {"dopant": "Sr", "codopant": "Pb", "share": 50}, "added_cations_1e14_per_cm2": {"Pb": 3.63, "Sr": 3.63}, "method": "Learned potentials made this structure. NEP89 quenched the two films, and PET-MAD relaxed them, and then, with every mass set to 25 u, melted the middle of the stack at 5000 K, held it at 3200 K for 4.5 ps, cooled it to 1400 K in 9 ps and then to 100 K, and relaxed it. r²SCAN at 500 eV (PAW, Γ point, dipole correction) then relaxed it for up to 12 steps, towards 0.12 eV/Å. Atoms tagged 0 stayed where the potentials put them, and those tagged 2 moved as one body. The undoped stacks' and crystalline oxides' values were calculated beforehand in the DFT code, with the same PAW files. A threshold shift is the vacuum step of a blank, which is the same stack with a layer of HfO₂, less this stack's.", "check_against_measurements": "This method missed its check: for six elements, differences between mean shifts were 0.32 V off, where 0.25 was allowed and predicting no change gives 0.44. That supports a large change's direction, and not its size. The other quantities are unchecked. No measured shift was compared for Pb. Measured with Sr alone, in other stacks: the most negative of five caps of unknown dose (Kirsch et al., Applied Physics Letters, 2008), whose shifts were 0.25 to 0.6 V in size (Sivasubramani et al., VLSI Symposium 2007).", "limits": "There is no silicon channel, gate metal or fixed charge, and the layer was put at the interface by hand. The potentials have no explicit long-range electrostatics. PET-MAD's energies favour large dipoles more than r²SCAN's do, so it probably exaggerates differences between layers. The slab's free faces can set its gap. The melt's height is fixed by an assumed volume for each oxide, which the added thickness mostly repeats.", "note": "This is one small glass. Its step scatters from glass to glass by 0.6 to 1.2 V, depending on the layer, so only the mean of many is a prediction. A state's shares are as the DFT code divides it among the atoms, and another division would give other shares.", "zero_of_the_shifts": "The blank only adds HfO₂ to HfO₂, which should shift nothing, yet its vacuum step lies 0.26 ± 0.05 V from that of the stack with no layer, for an unknown cause. So the zero of these shifts is unsure by about that much, and those from the blank were mostly more negative than the measured ones.", "threshold_shift_of_all_cells_V": {"mean": -1.064, "standard_error": 0.081, "cells": 126, "mean_from_the_stack_with_no_layer": -0.791}, "r2SCAN": {"vacuum_step_hafnia_less_silica_eV": 1.202, "slab_gap_eV": 3.382, "highest_filled_state_shares": {"Si": 0.0, "O": 0.91, "Hf": 0.05, "Pb": 0.03, "Sr": 0.0}, "lowest_empty_state_shares": {"Si": 0.03, "O": 0.39, "Hf": 0.06, "Pb": 0.51, "Sr": 0.01}, "threshold_shift_V": -1.598, "largest_force_left_eV_per_angstrom": 0.263, "dopants": {"Pb": {"effective_coordination_number": 2.95, "oxygen_bond_angstrom": 2.318, "share_of_its_oxygens_on_Si": 0.67, "share_of_its_oxygens_on_Hf": 0.33}, "Sr": {"effective_coordination_number": 6.27, "oxygen_bond_angstrom": 2.526, "share_of_its_oxygens_on_Si": 0.52, "share_of_its_oxygens_on_Hf": 0.52}}, "Si_O_Si_bridges": 42, "oxygens_on_one_Si": 12, "O_O_bonds": 0}, "structure_from_the_learned_potentials": {"cell_angstrom": [10.5, 10.5, 30.0], "elements": "Si O O Si Si Si Si O O Si Si O Si O O O O O O Si O O Si O O O O Si O Si O Si O O O O O O Si O O O Si O Si O Si Si O Si O Si Si O O Si O O O O O O O Si O Si O O O O O O O O O O Hf O O O O O O Hf Hf O Hf Hf Hf Hf O Hf O O Hf Hf Hf O O O O O O Hf Hf O O O O O O O Hf O O Hf O O O O O Hf O Hf O O O O O O O Hf O Hf O Hf Hf O O O Hf O Hf Hf O Pb O O Pb O Pb Pb O Sr Sr O Sr Sr O O", "tags": "1110011111001010100011011001101010001010101110000111001010011011011101011112112112111111121112112111212211211121221112212111221212211211211122111111111111111111", "positions_angstrom": [[9.47, 1.267, 13.034], [3.771, 2.916, 10.47], [3.576, 9.021, 11.824], [3.596, 3.694, 6.458], [5.059, 10.08, 8.278], [9.613, 5.437, 10.46], [5.294, 3.114, 14.697], [10.275, 0.128, 12.193], [7.975, 1.544, 12.522], [2.203, 8.27, 12.262], [6.963, 6.134, 8.046], [6.933, 4.547, 8.336], [0.609, 10.203, 10.906], [4.485, 0.013, 5.068], [6.868, 6.962, 15.551], [4.47, 0.942, 7.582], [2.008, 8.768, 13.779], [0.477, 1.61, 7.725], [4.698, 9.013, 7.13], [1.615, 8.083, 6.917], [5.308, 2.942, 12.97], [10.24, 6.051, 9.139], [4.222, 6.594, 6.411], [2.074, 4.135, 12.841], [8.725, 4.059, 10.195], [10.227, 4.294, 7.068], [6.672, 10.283, 8.445], [3.601, 10.352, 10.911], [4.74, 0.881, 11.517], [5.058, 1.201, 6.065], [0.37, 5.156, 11.396], [3.952, 9.093, 5.667], [10.2, 10.466, 9.599], [4.401, 7.62, 5.13], [2.312, 8.982, 5.708], [0.42, 6.954, 6.845], [2.35, 6.67, 12.372], [8.428, 6.353, 7.343], [3.048, 3.898, 9.367], [5.656, 6.439, 7.154], [3.139, 0.435, 14.856], [4.059, 3.789, 8.006], [3.207, 9.316, 14.805], [4.708, 8.828, 14.376], [7.478, 3.383, 9.326], [4.502, 2.638, 5.614], [7.608, 0.792, 7.546], [0.862, 3.185, 7.542], [8.03, 2.126, 8.417], [7.113, 7.012, 11.112], [1.037, 8.64, 11.198], [1.952, 5.262, 11.676], [9.959, 5.845, 7.584], [2.048, 3.235, 6.442], [6.979, 8.522, 11.589], [10.395, 0.1, 7.979], [6.84, 6.896, 9.477], [1.39, 3.783, 8.969], [3.802, 5.15, 5.81], [2.096, 0.449, 10.78], [4.213, 9.762, 9.564], [8.996, 0.065, 7.117], [5.529, 1.816, 15.7], [5.06, 2.508, 11.384], [0.916, 9.347, 7.718], [0.75, 3.591, 13.686], [6.377, 2.923, 10.487], [6.322, 5.95, 12.051], [6.688, 1.162, 6.23], [2.89, 5.206, 10.349], [2.917, 7.122, 7.326], [8.681, 6.445, 11.286], [3.944, 10.361, 20.954], [1.243, 3.876, 20.349], [9.342, 5.162, 20.038], [6.778, 0.26, 24.932], [6.851, 5.391, 16.732], [2.25, 6.523, 18.046], [8.708, 6.036, 23.292], [4.793, 7.963, 19.236], [4.696, 0.215, 18.343], [9.972, 3.996, 22.551], [7.057, 6.388, 18.765], [8.49, 0.622, 18.992], [0.388, 5.566, 18.703], [3.682, 7.468, 21.503], [5.737, 1.973, 17.788], [5.629, 6.225, 20.228], [0.206, 2.442, 21.45], [5.306, 5.836, 23.802], [9.188, 7.548, 21.193], [5.612, 2.381, 21.852], [1.471, 0.974, 20.708], [3.618, 9.428, 23.76], [2.865, 0.915, 19.242], [10.403, 5.899, 21.901], [7.644, 7.614, 22.586], [3.934, 2.45, 20.643], [10.224, 4.704, 14.267], [9.441, 0.2, 17.341], [6.69, 4.838, 24.776], [6.517, 4.177, 14.964], [0.41, 7.537, 23.056], [5.538, 9.879, 23.742], [2.793, 7.624, 19.681], [6.75, 8.217, 20.818], [7.452, 2.703, 22.842], [6.274, 6.122, 22.08], [8.682, 4.66, 17.448], [0.985, 6.791, 20.238], [2.03, 2.499, 22.677], [3.842, 5.282, 19.805], [2.782, 0.571, 22.504], [6.104, 7.907, 23.912], [7.77, 2.16, 17.767], [5.673, 9.859, 20.107], [1.43, 4.27, 17.45], [6.423, 0.292, 22.124], [4.664, 4.123, 22.778], [4.777, 5.893, 16.859], [3.551, 6.568, 24.304], [2.876, 4.043, 21.633], [3.737, 2.668, 17.82], [8.453, 7.894, 19.333], [8.586, 9.294, 23.203], [9.93, 0.828, 22.647], [7.262, 9.439, 18.578], [8.943, 2.423, 24.881], [10.14, 8.301, 15.386], [1.879, 5.662, 22.269], [4.498, 1.314, 23.328], [3.457, 4.796, 17.835], [9.23, 2.326, 19.961], [8.22, 0.952, 23.762], [9.849, 7.236, 18.104], [10.202, 9.332, 22.022], [8.344, 4.079, 23.977], [9.51, 9.716, 20.065], [1.754, 1.112, 17.496], [6.507, 1.284, 19.787], [2.501, 7.695, 23.06], [1.497, 9.626, 22.808], [7.95, 3.864, 19.267], [2.79, 1.987, 15.996], [6.002, 3.954, 18.028], [5.158, 6.488, 14.023], [6.465, 4.112, 20.555], [9.499, 0.936, 14.611], [6.45, 10.116, 12.974], [2.884, 8.639, 16.207], [8.494, 9.621, 15.555], [0.915, 6.626, 15.192], [10.307, 2.662, 12.728], [0.842, 9.253, 17.333], [7.96, 4.108, 12.85], [3.847, 3.63, 15.182], [9.924, 2.592, 16.524], [5.237, 8.428, 16.919], [1.29, 2.684, 14.914], [2.272, 9.426, 19.196]]}, "structure_after_r2SCAN": {"cell_angstrom": [10.5, 10.5, 30.0], "elements": "Si O O Si Si Si Si O O Si Si O Si O O O O O O Si O O Si O O O O Si O Si O Si O O O O O O Si O O O Si O Si O Si Si O Si O Si Si O O Si O O O O O O O Si O Si O O O O O O O O O O Hf O O O O O O Hf Hf O Hf Hf Hf Hf O Hf O O Hf Hf Hf O O O O O O Hf Hf O O O O O O O Hf O O Hf O O O O O Hf O Hf O O O O O O O Hf O Hf O Hf Hf O O O Hf O Hf Hf O Pb O O Pb O Pb Pb O Sr Sr O Sr Sr O O", "tags": "1110011111001010100011011001101010001010101110000111001010011011011101011112112112111111121112112111212211211121221112212111221212211211211122111111111111111111", "positions_angstrom": [[9.344, 1.177, 12.837], [3.721, 2.839, 10.445], [3.568, 8.854, 11.708], [3.596, 3.694, 6.458], [5.059, 10.08, 8.278], [9.599, 5.428, 10.452], [5.367, 2.859, 14.654], [10.195, -0.008, 12.126], [7.906, 1.526, 12.24], [2.175, 8.206, 12.241], [6.963, 6.134, 8.046], [6.933, 4.547, 8.336], [0.586, 10.097, 10.877], [4.485, 0.013, 5.068], [7.042, 6.727, 15.363], [4.47, 0.942, 7.582], [2.019, 8.869, 13.682], [0.477, 1.61, 7.725], [4.698, 9.013, 7.13], [1.615, 8.083, 6.917], [5.219, 2.797, 12.931], [10.245, 6.041, 9.136], [4.222, 6.594, 6.411], [2.05, 4.016, 12.792], [8.693, 4.059, 10.183], [10.227, 4.294, 7.068], [6.672, 10.283, 8.445], [3.574, 10.239, 10.886], [4.708, 0.782, 11.454], [5.058, 1.201, 6.065], [0.354, 5.094, 11.37], [3.952, 9.093, 5.667], [10.185, 10.43, 9.578], [4.401, 7.62, 5.13], [2.312, 8.982, 5.708], [0.42, 6.954, 6.845], [2.27, 6.602, 12.434], [8.428, 6.353, 7.343], [3.045, 3.876, 9.377], [5.656, 6.439, 7.154], [3.182, 0.351, 15.029], [4.059, 3.789, 8.006], [3.215, 9.253, 14.779], [4.72, 8.796, 14.289], [7.447, 3.37, 9.329], [4.502, 2.638, 5.614], [7.608, 0.792, 7.546], [0.862, 3.185, 7.542], [8.03, 2.126, 8.417], [7.093, 6.935, 11.108], [1.005, 8.534, 11.154], [1.928, 5.2, 11.688], [9.959, 5.845, 7.584], [2.048, 3.235, 6.442], [6.848, 8.374, 11.719], [10.395, 0.1, 7.979], [6.853, 6.915, 9.462], [1.39, 3.783, 8.969], [3.802, 5.15, 5.81], [2.069, 0.343, 10.776], [4.17, 9.714, 9.507], [8.996, 0.065, 7.117], [5.866, 1.535, 15.488], [5.022, 2.409, 11.341], [0.916, 9.347, 7.718], [0.705, 3.413, 13.576], [6.304, 2.877, 10.413], [6.344, 5.751, 11.919], [6.688, 1.162, 6.23], [2.898, 5.174, 10.374], [2.917, 7.122, 7.326], [8.693, 6.461, 11.27], [4.153, 9.869, 20.766], [1.446, 3.402, 20.125], [9.598, 4.695, 19.828], [6.986, -0.237, 24.732], [6.978, 5.131, 16.553], [2.478, 6.005, 17.825], [8.916, 5.54, 23.091], [5.012, 7.513, 19.029], [4.9, -0.225, 18.152], [10.18, 3.499, 22.35], [7.274, 5.902, 18.606], [8.615, 0.2, 18.848], [0.731, 5.025, 18.568], [3.909, 6.968, 21.293], [5.844, 1.575, 17.579], [5.814, 5.755, 20.06], [0.404, 1.948, 21.263], [5.514, 5.34, 23.601], [9.41, 7.066, 20.987], [5.821, 1.834, 21.654], [1.669, 0.465, 20.549], [3.826, 8.931, 23.559], [3.072, 0.468, 19.087], [10.614, 5.406, 21.723], [7.853, 7.118, 22.385], [4.115, 1.938, 20.481], [10.21, 4.533, 14.184], [9.459, -0.133, 17.109], [6.898, 4.341, 24.575], [6.542, 3.999, 14.793], [0.618, 7.04, 22.855], [5.746, 9.382, 23.541], [3.027, 7.136, 19.455], [6.966, 7.724, 20.625], [7.66, 2.206, 22.642], [6.501, 5.611, 21.886], [8.74, 4.23, 17.189], [1.24, 6.299, 20.045], [2.238, 2.003, 22.476], [4.06, 4.833, 19.576], [2.99, 0.074, 22.304], [6.312, 7.41, 23.711], [7.843, 1.817, 17.714], [5.87, 9.353, 19.918], [1.729, 3.689, 17.185], [6.632, -0.205, 21.924], [4.872, 3.626, 22.578], [4.961, 5.725, 16.638], [3.76, 6.071, 24.103], [3.101, 3.547, 21.453], [3.868, 2.173, 17.768], [8.671, 7.414, 19.135], [8.795, 8.797, 23.003], [10.139, 0.331, 22.446], [7.463, 8.966, 18.396], [9.151, 1.927, 24.681], [10.266, 8.055, 15.247], [2.087, 5.166, 22.069], [4.706, 0.817, 23.128], [3.819, 4.379, 17.541], [9.406, 1.888, 19.794], [8.428, 0.455, 23.562], [10.09, 6.71, 17.935], [10.413, 8.846, 21.822], [8.552, 3.582, 23.776], [9.724, 9.259, 19.822], [1.734, 0.744, 17.522], [6.66, 0.8, 19.651], [2.71, 7.198, 22.859], [1.705, 9.13, 22.607], [8.175, 3.489, 19.069], [2.541, 1.896, 16.129], [5.931, 3.624, 17.63], [5.25, 6.381, 13.914], [6.621, 3.67, 20.239], [9.223, 0.777, 14.387], [6.394, 10.095, 13.022], [2.89, 8.358, 16.064], [8.535, 9.22, 15.352], [1.007, 6.338, 15.187], [10.251, 2.545, 12.568], [0.876, 8.932, 17.304], [7.991, 4.027, 12.788], [3.976, 3.342, 15.35], [9.731, 2.207, 16.227], [5.292, 8.186, 16.75], [1.212, 2.412, 14.721], [2.513, 8.94, 18.998]]}, "run_times": ["melt and quench of 2 cells with the learned potential PET-MAD, 64 runs (160 atoms): 3,573 to 6,079 s each on 4 vCPUs (AMD EPYC, Intel Xeon).", "r²SCAN relaxation, 128 runs (160 atoms): 104 to 586 s each on 16 vCPUs (AMD EPYC, Intel Xeon).", "HSE06 single point, 4 runs (160 atoms): 405 to 635 s each on 16 vCPUs (AMD EPYC)."]}